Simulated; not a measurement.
{"formula": "BaS3", "space_group": "P-42_1m", "property": "Seebeck coefficient against doping and temperature", "of": {"carriers": "electrons"}, "method": {"name": "Boltzmann equation at a constant relaxation time, on HSE06's bands with spin–orbit coupling, as our own script fitted them to its levels and r²SCAN's", "program": "The DFT code and BoltzTraP2 26.3.1"}, "notes": ["BoltzTraP2 interpolated the bands from 119 k-points that symmetry leaves distinct, and misses further points near the edges by about 1 meV.", "Each mass is that of one parabolic band with as many electrons and the same conductivity or Seebeck coefficient.", "The values without an axis are for grains of all orientations side by side.", "While one sign of carrier conducts, the coefficient depends on how the relaxation time changes with energy, and not on its length. The second set of values has scattering in proportion to the density of states, which in doped crystals missed measurements by more, nearly always falling short, and sometimes had the wrong sign.", "Doping only moves the Fermi level in the static crystal's bands, which is crude at 10²¹ per cm³. Phonon drag and polarons are left out, and whether the crystal can be so doped or so heated isn't calculated.", "The remaining notes are on the crystal's structure and ground state.", "The gap in r²SCAN+rVV10 is typically 20 to 30% too narrow, by our tests."], "caution": "Some of these results are doubtful; see the notes after them.", "values": {"net_doping_per_cm3": [1e+18, 1e+19, 1e+20, 1e+21], "seebeck_coefficient_microvolt_per_K": {"300 K": [-503, -306, -127, -43], "600 K": [-596, -399, -211, -84], "900 K": [-661, -463, -271, -117]}, "seebeck_coefficient_with_scattering_by_density_of_states_microvolt_per_K": {"300 K": [-466, -270, -92, -6], "600 K": [-542, -345, -155, -24], "900 K": [-591, -393, -200, -47]}, "seebeck_coefficient_by_axis_microvolt_per_K": {"a": {"300 K": [-498, -302, -122, -40], "600 K": [-589, -392, -204, -76], "900 K": [-650, -452, -260, -106]}, "c": {"300 K": [-557, -359, -166, -56], "600 K": [-653, -455, -260, -111], "900 K": [-718, -520, -324, -155]}}, "conductivity_over_relaxation_time_1e18_per_ohm_m_s": {"300 K": [0.039, 0.39, 3.7, 32], "600 K": [0.037, 0.37, 3.6, 31], "900 K": [0.034, 0.34, 3.4, 29]}, "conductivity_over_relaxation_time_by_axis_1e18_per_ohm_m_s": {"a": {"300 K": [0.054, 0.54, 5.0, 38], "600 K": [0.048, 0.48, 4.6, 37], "900 K": [0.043, 0.43, 4.2, 34]}, "c": {"300 K": [0.0089, 0.092, 1.2, 20], "600 K": [0.013, 0.13, 1.4, 20], "900 K": [0.016, 0.16, 1.7, 20]}}, "fermi_level_above_the_conduction_band_bottom_eV": {"300 K": [-0.09, -0.03, 0.06, 0.28], "600 K": [-0.23, -0.11, 0.02, 0.27], "900 K": [-0.4, -0.22, -0.03, 0.24]}, "conductivity_mass_in_electron_masses": {"300 K": [0.72, 0.72, 0.75, 0.87], "600 K": [0.77, 0.77, 0.79, 0.91], "900 K": [0.82, 0.83, 0.84, 0.96]}, "seebeck_mass_in_electron_masses": {"300 K": [1.1, 1.1, 1.0, 1.4], "600 K": [1.1, 1.1, 1.1, 1.5], "900 K": [1.2, 1.2, 1.2, 1.5]}, "highest_power_factor_over_relaxation_time_1e10_W_per_m_K2_s": {"300 K": 6.0, "600 K": 22, "900 K": 40}, "doping_at_that_power_factor_per_cm3": {"300 K": 8e+19, "600 K": 1e+21, "900 K": 9e+20}, "seebeck_coefficient_at_that_power_factor_microvolt_per_K": {"300 K": -139, "600 K": -85, "900 K": -121}, "with_a_coefficient_of_at_least_100_microvolt_per_K": {"highest_power_factor_over_relaxation_time_1e10_W_per_m_K2_s": {"600 K": 21}, "doping_at_that_power_factor_per_cm3": {"600 K": 7e+20}, "seebeck_coefficient_at_that_power_factor_microvolt_per_K": {"600 K": -100}}, "gap_of_these_bands_eV": 2.45}, "structure": {"cell": {"a": 6.874, "c": 4.16}, "sites": [["Ba", "2a", 0, 0, 0], ["S", "2c", 0, 0.5, 0.2069], ["S", "4e", 0.1797, 0.6797, 0.4775]], "relaxed_in": "r²SCAN+rVV10", "starting_structure": "a calculated one from the Materials Project"}, "ground_state": {"method": "r²SCAN+rVV10", "program": "dft", "energy_above_hull_meV_per_atom": 0, "magnetic_order": "none"}, "notes_on_the_results": {"notes": ["The bands are r²SCAN's, corrected by a fit to HSE06's own levels at 46 k-points. Near the edges the fit misses a point that is left out of it by about 2 meV, on average.", "The bands have a gap of 2.45 eV, against a gap of 1.76 eV in r²SCAN with spin–orbit coupling.", "Within 0.3 eV of their bottom, the conduction bands have minima at Γ (one valley) and at Γ (one valley, 0.12 eV higher).", "The highest power factor is sought among the dopings of 10¹⁷ to 10²¹ per cm³ that give the coefficient the carriers' own sign, and leave the Fermi level within 0.5 eV of the gap. At 600 K its coefficient is under 100 μV/K in size, so the carriers' own conduction of heat would leave a poor thermoelectric.", "The remaining notes are on the crystal's structure and ground state.", "Learned potentials relaxed some other structures of this formula and put them higher, and DFT didn't calculate them, so one may still be lower."], "on_the_method": {"known_error": "In our only tests with gaps over 1 eV in r²SCAN, on three oxides and TiCoSb, whose gaps reach 2.2 eV, it fell short of all 14 measured coefficients, typically by a third."}}, "run_times": {"this_property": ["r²SCAN single point, 2 runs (8 atoms): 5 s (48 k-points) and 9 s (192 k-points) on 4 vCPUs (AMD EPYC).", "r²SCAN single point with band energies, 3 runs (8 atoms, 48 k-points): from 6 s (bands at 5 k-points) to 11 s (bands at 54 k-points) on 4 vCPUs (AMD EPYC), summing to 24 s.", "r²SCAN+SOC single point with band energies, 3 runs (8 atoms, 48 k-points): from 11 s (bands at 24 k-points) to 24 s (bands at 89 k-points) on 16 vCPUs (AMD EPYC), summing to 48 s.", "r²SCAN+SOC single point with band energies, 3 runs (8 atoms, 48 k-points): from 14 s (bands at 6 k-points) to 17 s (bands at 9 k-points) on 4 vCPUs (AMD EPYC), summing to 46 s.", "Gaussian-process model of a hybrid's correction to the bands, 3 runs: 1 to 2 s each on 4 vCPUs (AMD EPYC), summing to 4 s.", "HSE06+SOC single point with band energies, 2 runs (8 atoms, 45 k-points, light settings): 2.0 min (bands at 16 k-points) and 3.3 min (bands at 21 k-points) on 16 vCPUs (AMD EPYC).", "BoltzTraP2, band interpolation and Boltzmann transport (8 atoms, 14 bands, 119 irreducible k-points): 5 s on 4 vCPUs (AMD EPYC).", "BoltzTraP2, band interpolation and search for valleys (8 atoms, 14 bands, 119 irreducible k-points): 4 s on 4 vCPUs (AMD EPYC).", "Together these used 1.7 vCPU-hours."]}}